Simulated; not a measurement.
{"formula": "TaCl4", "space_group": "C2/m", "property": "relaxed structure and ground state", "method": {"name": "rev-vdW-DF2", "program": "VASP 6.6.1", "in_general": "The crystal is relaxed with density functional theory in VASP, a plane-wave PAW code, using rev-vdW-DF2, a nonlocal van der Waals functional, with spin. DFT starts from a learned potential's guess (PET-MAD or PET-OMat) where that lies near the starting structure, and from the starting structure too where the guess goes far. A few collinear magnetic orders are tried wherever a moment survives, and the relaxation keeps the starting symmetry unless such an order lowers it. All this is at 0 K, for perfectly ordered crystals, without zero-point energy, spin–orbit coupling or a Hubbard U. VASP gives the energies, forces and stresses, and our own optimiser moves the atoms and the cell, with the stress corrected for the finite cutoff."}, "values": {"volume_Å3_per_atom": 24.42, "density_g_per_cm3": 4.39, "formation_energy_eV_per_atom": -1.488, "band_gap_eV": 1.06, "least_direct_gap_eV": 1.12, "magnetic_order": "none"}, "structure": {"cell": {"a": 11.779, "b": 6.771, "c": 8.207, "beta": 131.75}, "sites": [["Ta", "4g", 0, 0.2193, 0], ["Cl", "4i", 0.2172, 0, 0.1804], ["Cl", "4i", 0.3114, 0, 0.8429], ["Cl", "8j", 0.0304, 0.2446, 0.3081]], "relaxed_in": "rev-vdW-DF2", "starting_structure": "a measured one from the Crystallography Open Database", "before_relaxation": {"space_group": "C2/m", "cell": {"a": 11.898, "b": 6.775, "c": 8.145, "beta": 131.53}, "sites": [["Ta", "4g", 0, 0.2203, 0], ["Cl", "4i", 0.2129, 0, 0.1855], ["Cl", "4i", 0.3129, 0, 0.8363], ["Cl", "8j", 0.023, 0.2438, 0.3017]]}}, "measured": ["Measured at an unlisted temperature: a = 11.898 Å, b = 6.775 Å, c = 8.145 Å and β = 131.53° (Zeitschrift für Kristallographie 211, 818, 1996; COD 8103875). The relaxed volume is 0.7% smaller. In the measured cell, the relaxed fractional coordinates put every atom within 0.09 Å of its measured place."], "notes_on_the_results": {"notes": ["Relaxed TaCl₄: space group C2/m, 10 atoms in the primitive cell, 24.42 Å³ per atom, 4.39 g/cm³", "Neighbours: Ta has 6 Cl (2 at 2.31, 2 at 2.43 and 2 at 2.53 Å) and 1 Ta at 2.97 Å [TaCl₆ octahedron, angles 83 to 105°]. Cl1 has 2 Ta at 2.43 Å (75° apart). Cl2 has 2 Ta at 2.53 Å (97° apart). Cl3 has 1 Ta at 2.31 Å.", "The strongest bonds, judged by their lengths, form chains, and the shortest contact between those is Cl–Cl at 3.54 Å.", "Formation energy: −1.488 eV per atom, from bcc Ta (space group Im-3m) and Cl₂ molecules.", "Magnetism: no moments. No lower state came from starting with parallel or opposed spins.", "Band gap (rev-vdW-DF2): 1.06 eV, indirect, from a point near k = (0.33, 0.67, −0.22) to Γ. The least direct gap is 1.12 eV, at Γ. Here k is in the reciprocal axes of the conventional cell."]}, "run_times": {"this_calculation": ["VASP, rev-vdW-DF2 single point, 3 runs (10 atoms, 24 k-points, light settings): from 36 s to 57 s (spin-polarised) on 16 vCPUs (AMD EPYC), summing to 2.4 min.", "The learned potential PET-OMat, finite-difference Hessian to precondition DFT's relaxation, 2 runs (10 atoms): 7 to 10 s each on 4 vCPUs (Intel Xeon).", "VASP, rev-vdW-DF2 relaxation, 2 runs (10 atoms): 3.8 min (100 k-points, 3 steps) and 5.9 min (24 k-points, 6 steps) on 16 vCPUs.", "VASP, rev-vdW-DF2 single point with band energies (10 atoms, 45 k-points, bands at 89 k-points): 3.4 min on 16 vCPUs (AMD EPYC).", "Together these used 4.1 vCPU-hours."]}}